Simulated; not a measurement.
{"formula": "Cu2HgSiTe3S", "space_group": "Cm", "property": "point defect", "of": {"defect": "S vacancy"}, "method": {"name": "r²SCAN+rVV10 supercell at one k-point, searched from several starting structures in PBEsol, corrected for its size, and set against HSE06's band edges", "program": "VASP 6.6.1, with our DFT code for the band edges and the permittivity, and pydefect 0.10.1 for the correction", "known_error": "Seven anion vacancies' levels were 0.6 eV from measured ones on average; formation energies were 0.5 eV off for Schottky and Frenkel pairs, nearly all in halides, and a like calculation of neutral oxygen vacancies was 0.8 eV off."}, "notes": ["The remaining notes are on the crystal's structure and ground state.", "r²SCAN+rVV10 puts Cu's and Ag's filled d levels too high, so such a compound's gap is typically 0.6 to 1.1 eV too narrow, and can close."], "caution": "Some of these results are doubtful; see the notes after them.", "structure": {"cell": {"a": 8.411, "b": 8.466, "c": 7.002, "beta": 125.91}, "sites": [["Cu", "4b", 0, 0.2233, 0], ["Hg", "2a", 0.5018, 0, 0.4775], ["Si", "2a", 0.0093, 0, 0.455], ["Te", "2a", 0.6353, 0, 0.1895], ["Te", "4b", 0.1296, 0.2261, 0.7465], ["S", "2a", 0.0992, 0, 0.2227]], "relaxed_in": "r²SCAN+rVV10", "starting_structure": "a calculated one from the Open Quantum Materials Database"}, "values": {"host_band_gap_eV": 0.79, "stable_charges": [0], "transition_levels": [], "formation_energy_with_fermi_level_at_valence_band_top_eV": {"0": 1.05, "-1": 1.88, "-2": 2.72}, "formation_energy_with_fermi_level_in_mid_gap_eV": 1.05, "growth_for_these_energies": {"favours_the_defect": "most", "chemical_potentials_from_elements_at_0_K_eV": {"S": -1.0}, "in_equilibrium_with": ["the phases into which the crystal would decompose, in its place", "solid Cu₄Si from our own calculations", "solid SiS₂ from the Materials Project", "solid Cu₅Si₂S₇ (structure by analogy)"]}}, "ground_state": {"method": "r²SCAN+rVV10", "program": "our DFT code", "energy_above_hull_meV_per_atom": 45, "magnetic_order": "none"}, "notes_on_the_results": {"notes": ["Charges from +2 to −2 were calculated, in a supercell of 48 atoms whose images lie 11.0 Å apart. There, at one mean-value k-point, away from Γ, VASP relaxed 17 defect structures with PBEsol, and then, with r²SCAN+rVV10, the best at each charge that the defect held. A relaxation stops, often at its first step in the second functional, once it is predicted to gain under 4 meV more in the first or 8 meV in the second, and that gain is counted. One that runs out of steps may have up to 50 meV left. The size correction (after Kumagai and Oba) uses a static permittivity of 12.1 to 16.6 by axis, from our DFT code's perturbation theory with r²SCAN. That functional gives this crystal a direct gap of only 0.38 eV, so the permittivity is a rough one, from a coarse k-mesh that avoids the points of high symmetry.", "Aligned by the mean electrostatic potential, HSE06's valence-band top lies 0.44 eV below r²SCAN+rVV10's, and its conduction-band bottom 0.13 eV above r²SCAN+rVV10's, whose gap is 0.22 eV with the supercell's settings. These values leave out spin–orbit coupling, which narrows the ground state's gap by 0.06 eV. Unless it is said below, a deep level stays put while those edges move, so its depth changes by that edge's shift.", "The defect is neutral at every Fermi level, with no level in the gap. No negative state was found to be stable in the gap (though the crossing (0/−1) lies only 0.04 eV inside the conduction band).", "At a charge of 0, one Hg atom nearby moves 2.6 Å, into the empty site, and then has 1 Si at 2.65 Å and 2 Cu at 2.70 to 2.78 Å.", "At a charge of −2 it or the atoms near it can rearrange, but the best such structure that was found misses being stable by 0.09 eV where it comes nearest: one Cu atom nearby moves 1.4 Å towards the site, and then has 1 Si at 2.32 Å, 1 Hg at 2.61 Å, 1 Cu at 2.66 Å and 1 Te at 2.77 Å.", "These energies put the crystal 45 meV per atom above its competing phases of other formulas, so it is taken as level with them, which narrows the chemical potentials' range or fixes them.", "These numbers aren't settled, and are only for information. With the Fermi level at the valence-band top, the formation energy came out at 2.49 eV at a charge of +2.", "With the Fermi level at the valence-band top, the formation energy is 2.16 eV at a charge of +1. By these runs that charge is never stable, and in a larger cell the defect may not keep it.", "At a charge of 0 it has in effect become Hg on S's site beside a vacancy of Hg. No barrier to that change was calculated, so a plain vacancy may persist, with other levels. Only the nearest neighbours are listed, so longer bonds may be left out."]}, "run_times": {"this_property": ["Our DFT code, r²SCAN single point, 2 runs (8 atoms): 10 s (48 k-points) and 29 s (200 k-points) on 4 vCPUs (AMD EPYC).", "Our DFT code, r²SCAN single point with band energies (8 atoms, 120 k-points, bands at 172 k-points): 16 s on 16 vCPUs (AMD EPYC).", "Our DFT code, r²SCAN single point with band energies (8 atoms, 120 k-points, bands at 10 k-points): 18 s on 4 vCPUs (AMD EPYC).", "Our DFT code, HSE06 single point with band energies, 2 runs (8 atoms, 75 k-points): 2.0 min (bands at 2 k-points) and 2.6 min (bands at 5 k-points) on 16 vCPUs (AMD EPYC).", "Our DFT code, HSE06 single point (8 atoms, 75 k-points): 38 s on 16 vCPUs (AMD EPYC).", "Our DFT code, r²SCAN single point with band energies (8 atoms, 100 k-points, bands at 4 k-points): 21 s on 4 vCPUs (Intel Xeon Platinum 8488C).", "Our DFT code, r²SCAN DFPT permittivity and Born charges with their ground state (8 atoms, 45 k-points): 9.5 min on 4 vCPUs (Intel Xeon 6975P-C).", "Our DFT code, r²SCAN DFPT Γ-point phonons with their ground state (8 atoms, 45 k-points): 36 min on 4 vCPUs (AMD EPYC 9R45).", "pydefect, finite-size charge corrections, 16 runs: 2 to 3 s each on 4 vCPUs (AMD EPYC), summing to 39 s.", "Its runs, timed or not, include those on the perfect crystal, and any on an element, but not those behind its hull of competing phases."]}}